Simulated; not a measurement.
{"film": "amorphous In–Ga oxide (In:Ga = 3:1)", "defect": "one added H", "method": "Plane-wave PAW DFT in VASP 6.6.1, with the potentials In_d, Ga_d_GW, Zn, O and H, at 450 eV, in a periodic amorphous cell of about 72 metal atoms, made self-consistent at the one k-point (¼, ¼, ¼). Each run begins with a rough one in PBEsol, which in a charged cell gives a BRMIX warning, as it starts from neutral atoms. Every run is a single point at a structure that r²SCAN relaxed in our DFT code, in a cell that a learned potential had quenched. A defect's structure is a minimum from a search about one site. It needn't be the lowest there, nor its charge the stable one. The cell has one defect for about 100 O, and a uniform background cancels any charge. Its O are matched to the perfect film's by the least movement, which also names any vacant site, and a distance from the defect is from the nearest of that site and its H. r²SCAN and LAK are meta-GGAs, and HSE06 is a screened hybrid. A quadrupole coupling, as NMR sees it, is C_Q = eQV_zz/h, where V_zz is the largest principal value in size of the electric field gradient at the nucleus, with the atoms at rest and no spin. η is that tensor's asymmetry, from 0 to 1, and near 1 the sign of C_Q means little. Q is 2.85783 for ²H, −25.58 for ¹⁷O, 772 for ¹¹⁵In, 107 for ⁷¹Ga and 122 for ⁶⁷Zn, in mb (Pyykkö, Mol. Phys. 116, 1328, 2018), the last good to 8%. The cores are frozen, so their polarisation is left out. The atoms described are any H, any hydroxyl's O, the nearest metal to any H on metal and, where electrons are trapped, the nearby metal or pair of metals whose spheres gain most s electrons in r²SCAN. Beside an H, those must also match the metals that hold the electrons in our DFT code. If that leaves no O or no metal, the most changed one is added, which is that within 4 Å whose 1s level the defect moves most, up or down. In, Ga and Zn count as bonded to O within 2.65, 2.35 and 2.5 Å, and to H within 2.45, 2.2 and 2.25, and H to O within 1.3.", "film's_making": "The film is modelled by 8 cubic, periodic and stoichiometric cells of 180 atoms, with no surface and no hydrogen of their own. A learned potential cooled each from a melt, at 10 K/ps from 1,900 to 700 K, at no pressure. r²SCAN relaxed the cells to zero pressure, though a cube keeps a shear stress of about 1 GPa, and aged them: it put a vacancy (neutral, and +2) or a proton at each O, or a hydride beside each metal atom, relaxed, undid that and relaxed again, and kept any form that was over 0.04 eV lower with no O–O or metal–metal bond. A wider search can still find lower ones. A sputtered or ALD film isn't made so, and its structure may differ.", "known_errors": "Against PySCF's r²SCAN with all electrons in 11 small molecules, the gradients at In, Ga and Zn were on average 10 to 12% too small with the usual potentials, and 2 to 4% with semicore ones, which free the next s and p shells. With either they were about 4% too small at O, and 3% too large at H. In four cells of amorphous InGaZnO₄, semicore potentials raised In's by 10%, Ga's by 9% and Zn's by 4%. No value here is corrected for that. In five defects' cells with the usual potentials, a cutoff of 600 eV or four k-points moved an element's in r²SCAN by under 1% on average. No larger cell was tried, and no second code has repeated a film.", "lab_check": "Against seven measured couplings of Zn, Ga and O in crystalline oxides and hydroxides, r²SCAN's median miss was 20%, which misses our bar of 15%, LAK's 20% and HSE06's 18%. r²SCAN's were 20 to 26% too small at three Ga, 43% at the one Zn, and up to 17% too large at three O. With semicore potentials, which we tried afterwards, its median miss was 18%. We found none at In or H, or in a film.", "series": "Quadrupole couplings: added H atoms in amorphous In–Ga oxide (In:Ga = 3:1)", "cell": {"name": "cell 2, site 74", "atoms_with_no_defect": "In54 Ga18 O108", "side_Å": 13.36, "film's_density_g/cm³": 6.51}, "charge": "−1", "hydrogen_is": "a hydroxyl", "atoms_within_4_Å_of_the_defect_or_described_below,_by_their_numbers_in_this_cell,_xyz_in_Å": "H 180: 0.00 0.00 0.00; O 111: 0.95 0.21 0.16; O 87: -1.60 -0.41 -0.63; O 82: -0.27 -2.14 1.39; In 7: 1.31 0.30 2.23; In 18: -1.10 0.75 -2.42; O 122: -0.32 2.58 -0.97; In 39: 1.64 2.29 -0.19; In 53: -1.33 -2.59 -0.24; Ga 68: -2.92 0.25 0.50; O 74: 0.56 2.38 1.83; O 100: 0.33 -1.03 -3.11; O 112: 3.07 -0.99 -1.57; In 21: -1.20 3.29 0.82; O 90: -0.20 -0.25 3.59; O 135: -2.91 2.03 0.75; O 75: 3.37 1.25 0.64; Ga 62: 1.88 -1.94 -2.53; In 34: 1.68 -2.74 1.89; O 154: 2.41 1.99 -2.10; O 159: -3.04 -0.81 2.08; In 13: 3.63 -1.00 0.47; In 40: -1.47 -1.80 3.10", "about_this_form": ["This form is a minimum in r²SCAN, but not in HSE06. Relaxing it in HSE06 in our DFT code led to another structure, with a move of 0.9 Å and a formation energy about 0.2 eV lower. All values here, HSE06's included, are at r²SCAN's structure.", "In r²SCAN this form's highest filled level lies over the conduction edge or within 0.3 eV of it, so in a larger cell the band may take its electrons.", "Its H is bonded as at charge +1, and metals nearby trap the two further electrons. Except in Ga-rich films with no In, such forms nearly always lie over their site's form at +1 in HSE06, even with the Fermi level at the conduction edge.", "The film doesn't go back once this defect is undone, so its changes include a lasting rearrangement."], "nuclei": [{"nucleus": "²H of atom 180", "is": "a hydroxyl's H", "neighbours_(and_how_many_O_each_metal_has)": "nearest O at 0.983 and 1.77 Å; its O has In at 2.10 Å (4 O), In at 2.21 Å (6 O)", "C_Q_MHz": {"r²SCAN": 0.236, "LAK": 0.235, "HSE06": 0.237}, "η": {"r²SCAN": 0.06, "LAK": 0.06, "HSE06": 0.06}}, {"nucleus": "¹⁷O of atom 111", "is": "a hydroxyl's O", "neighbours_(and_how_many_O_each_metal_has)": "In at 2.10 Å (4 O), In at 2.21 Å (6 O); H at 0.983 Å", "from_the_defect_Å": 0.98, "in_the_perfect_film": "In at 2.01 Å (4 O), In at 2.08 Å (6 O), In at 2.11 Å (5 O)", "moved_from_there_Å": 1.89, "in_the_perfect_film_in_r²SCAN": {"C_Q_MHz": 4.36, "η": 0.99}, "C_Q_MHz": {"r²SCAN": -5.29, "LAK": -5.49, "HSE06": -5.39}, "η": {"r²SCAN": 0.94, "LAK": 0.85, "HSE06": 0.93}}, {"nucleus": "¹¹⁵In of atom 13", "is": "a metal with a share of the trapped electrons", "neighbours": "O at 2.12, 2.13, 2.27, 2.48 and 2.52 Å; nearest metal In at 2.98 Å", "from_the_defect_Å": 3.8, "in_the_perfect_film": "O at 2.08, 2.08, 2.10, 2.28, 2.32 and 2.33 Å; nearest metal Ga at 3.01 Å", "moved_from_there_Å": 0.25, "s_electrons_gained_in_r²SCAN": 0.1, "in_the_perfect_film_in_r²SCAN": {"C_Q_MHz": 304, "η": 0.51}, "C_Q_MHz": {"r²SCAN": 224, "LAK": 233, "HSE06": 240}, "η": {"r²SCAN": 0.97, "LAK": 0.79, "HSE06": 0.88}}, {"nucleus": "¹¹⁵In of atom 34", "is": "a metal with a share of the trapped electrons", "neighbours": "O at 2.09, 2.10, 2.13 and 2.37 Å; nearest metal In at 2.98 Å", "from_the_defect_Å": 3.73, "in_the_perfect_film": "O at 2.06, 2.07, 2.11, 2.14 and 2.24 Å; nearest metal In at 3.20 Å", "moved_from_there_Å": 0.38, "s_electrons_gained_in_r²SCAN": 0.08, "in_the_perfect_film_in_r²SCAN": {"C_Q_MHz": -145, "η": 0.64}, "C_Q_MHz": {"r²SCAN": 156, "LAK": 149, "HSE06": 159}, "η": {"r²SCAN": 0.65, "LAK": 0.59, "HSE06": 0.63}}], "other_atoms_within_4_Å": {"columns": "the atom (and its neighbours), its distance from the defect in Å, C_Q in MHz in the perfect film in r²SCAN, the same here in r²SCAN, LAK and HSE06, and η here in r²SCAN", "rows": ["O 87 (In2Ga) 1.77 5.65 4.98 4.66 5.21 0.32", "O 82 (In3) 2.57 5.55 5.32 4.91 5.52 0.45", "In 7 (4 O) 2.60 -324 -259 -252 -274 0.05", "In 18 (6 O) 2.76 -150 -156 -153 -165 0.41", "O 122 (In4) 2.78 2.54 2.27 2.07 2.44 0.58", "In 39 (6 O, was 5 O) 2.82 148 -53 -52 -54 0.57", "In 53 (5 O, was 4 O) 2.92 -331 -384 -381 -407 0.43", "Ga 68 (4 O) 2.97 15.5 15.0 15.0 15.7 0.36", "O 74 (In4) 3.05 3.41 3.05 2.76 3.29 0.77", "O 100 (In3Ga) 3.29 -2.45 -2.56 -2.39 -2.66 0.63", "O 112 (In2Ga) 3.58 5.04 5.37 4.97 5.57 0.59", "In 21 (6 O) 3.60 -195 -184 -183 -195 0.64", "O 90 (In2Ga) 3.61 5.74 5.60 5.11 5.89 0.67", "O 135 (In2Ga) 3.63 4.57 4.81 4.41 5.04 0.60", "O 75 (In2Ga) 3.65 4.41 4.06 3.83 4.24 0.80", "Ga 62 (4 O) 3.70 13.9 13.9 14.0 14.6 0.28", "O 154 (In3) 3.77 5.00 5.03 4.55 5.36 0.17", "O 159 (In3Ga) 3.77 -2.94 -2.81 -2.66 -2.90 0.64", "In 40 (6 O) 3.88 113 -114 -112 119 1.00"]}, "run_times": ["r²SCAN ground state, with core levels and field gradients, in VASP, 2 runs (180 to 181 atoms): 604 to 739 s each on 16 vCPUs (AMD EPYC, Intel Xeon).", "LAK ground state, with core levels and field gradients, in VASP (181 atoms): 701 s on 16 vCPUs (Intel Xeon).", "HSE06 ground state, with core levels and field gradients, in VASP (181 atoms): 3,509 s on 16 vCPUs (AMD EPYC)."]}